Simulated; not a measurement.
{"formula": "AcAmB12", "space_group": "P4/mmm", "property": "plasma frequency and Fermi velocity", "method": {"name": "r²SCAN", "program": "The DFT code and BoltzTraP2 26.3.1", "known_error": "In our tests on 28 metals, its plasma frequencies missed the measured ones by 13% in the median and were mostly too high, most of all in the magnets Fe and FeSn, at 1.7 and 2.6 times the measured."}, "notes": ["BoltzTraP2 interpolated the bands from 129 irreducible k-points. The sums over the Fermi surface are at 300 K, without spin–orbit coupling, averaged over magnetic domains. The plasma frequency is Drude's, unscreened. All electrons are taken to have one mean free path λ, which isn't calculated. Correlations that make electrons heavier are left out.", "In reality an actinide's 5f bands are much changed by spin–orbit coupling and by correlation, which are left out, so these figures are only a rough guide wherever those bands reach the Fermi level.", "These are the figures of the magnetic order that is given, and can change much with that order.", "The remaining notes are on the crystal's structure and ground state.", "Nearly all the compounds of Am from which the hull is built are copies of like elements' compounds, so a missing competing phase is likelier than usual.", "A partly filled 5f shell has several states in r²SCAN, and a calculation can end in one that is up to 0.1 eV per atom above the lowest, with another gap and another ranking of the magnetic orders. In our tests, r²SCAN's volumes for metals with moments on americium ran from 4 to 15% too large. In our tests against measurement, r²SCAN bound trivalent americium too weakly, by about 0.8 eV for each Am atom, and tetravalent by 0.4. So it can make americium divalent where it really isn't.", "The ground state's moments on americium are the spins alone, without the orbital moments that spin–orbit coupling brings. In trivalent americium, the usual kind, the orbital moment cancels the spin, so americium may really have no moment.", "DFT can miss strong correlation in the 5f bands of americium, so the real states at the Fermi level may be quite different.", "r²SCAN can give a metal moments that are too large, or that the real one lacks, and can choose the wrong order."], "structure": {"cell": {"a": 4.174, "c": 8.341}, "sites": [["Ac", "1a", 0, 0, 0], ["Am", "1b", 0, 0, 0.5], ["B", "2h", 0.5, 0.5, 0.1018], ["B", "2h", 0.5, 0.5, 0.4007], ["B", "8t", 0.201, 0.5, 0.2526]], "relaxed_in": "r²SCAN", "starting_structure": "a guess, made by putting other elements into another crystal's structure, with its cell estimated from like compounds, by learned potentials and a fit to DFT's volumes"}, "values": {"plasma_frequency_eV": 3.35, "rms_fermi_velocity_1e5_m_per_s": 7.08, "resistivity_times_mean_free_path_1e-16_ohm_m2": 32.1, "lowest_plasma_frequency_eV": 3.02, "highest_plasma_frequency_eV": 3.51, "resistivity_times_mean_free_path_along_best_axis_1e-16_ohm_m2": 29.6, "resistivity_times_mean_free_path_along_worst_axis_1e-16_ohm_m2": 39.0}, "ground_state": {"method": "r²SCAN", "program": "dft", "energy_above_hull_meV_per_atom": 0, "magnetic_order": "antiferromagnetic"}, "notes_on_the_results": {"notes": ["The plasma frequency is 3.51 eV in the ab plane and 3.02 along c, with a root mean square of 3.35. On their own k-mesh, these sums have 0.089 states per eV and atom at the Fermi level.", "The resistivity times λ is 29.6 × 10⁻¹⁶ Ω m² in the ab plane and 39.0 along c, with a harmonic mean of 32.1.", "The remaining notes are on the crystal's structure and ground state.", "Spin–orbit coupling takes the ground state's density of states at the Fermi level from 0.09 to 0.12 per eV per atom."]}, "run_times": {"this_property": ["r²SCAN single point with band energies, 3 runs (28 atoms, 288 k-points, spin-polarised): from 33 s (bands at 129 k-points) to 56 s (bands at 56 k-points) on 16 vCPUs, summing to 2.3 min.", "BoltzTraP2, band interpolation and Boltzmann transport, 2 runs (28 atoms, 10 bands): 8 s (56 irreducible k-points) and 9 s (129 irreducible k-points) on 4 vCPUs (AMD EPYC).", "Together these used 38 vCPU-minutes."]}}